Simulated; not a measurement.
{"material": "amorphous SiO₂/largely crystalline HfO₂ with an oxide layer of 50% Nd and 50% W", "family": "dipole layers between amorphous silica and largely crystalline hafnia", "design": {"dopant": "W", "codopant": "Nd", "share": 50}, "added_cations_1e14_per_cm2": {"Nd": 3.63, "W": 3.63}, "method": "Learned potentials made this structure. NEP89 quenched the two films, and PET-MAD relaxed them, and then, with every mass set to 25 u, melted the middle of the stack at 5000 K, held it at 3200 K for 4.5 ps, cooled it to 1400 K in 9 ps and then to 100 K, and relaxed it. r²SCAN in our DFT code at 500 eV (PAW, Γ point, dipole correction) then relaxed it for up to 12 steps, towards 0.12 eV/Å. Atoms tagged 0 stayed where the potentials put them, and those tagged 2 moved as one body. The undoped stacks' and crystalline oxides' values were calculated beforehand in our DFT code, with the same PAW files. A threshold shift is the vacuum step of a blank, which is the same stack with a layer of HfO₂, less this stack's. The learned potential is poor for open 4f shells, so it melted La in place of Nd, and only the DFT relaxation tells the two apart. There Nd is trivalent, with its 4f electrons held in the core, so their levels are left out of the gap.", "check_against_measurements": "This method missed its check: for six elements, differences between mean shifts were 0.32 V off, where 0.25 was allowed and predicting no change gives 0.44. That supports a large change's direction, and not its size. The other quantities are unchecked. No measured shift was compared for Nd. No measured shift was compared for W.", "limits": "There is no silicon channel, gate metal or fixed charge, and the layer was put at the interface by hand. The potentials have no explicit long-range electrostatics. PET-MAD's energies favour large dipoles more than r²SCAN's do, so it probably exaggerates differences between layers. The slab's free faces can set its gap. The melt's height is fixed by an assumed volume for each oxide, which the added thickness mostly repeats.", "note": "This is one small glass. Its step scatters from glass to glass by 0.6 to 1.2 V, depending on the layer, so only the mean of many is a prediction. A state's shares are as our DFT code divides it among the atoms, and another division would give other shares.", "caution": "Some of these results are doubtful; see the notes after them.", "zero_of_the_shifts": "The blank only adds HfO₂ to HfO₂, which should shift nothing, yet its vacuum step lies 0.26 ± 0.05 V from that of the stack with no layer, for an unknown cause. So the zero of these shifts is unsure by about that much, and those from the blank were mostly more negative than the measured ones.", "threshold_shift_of_all_cells_V": {"mean": -0.322, "standard_error": 0.081, "cells": 128, "mean_from_the_stack_with_no_layer": -0.058}, "r2SCAN": {"vacuum_step_hafnia_less_silica_eV": -0.697, "slab_gap_eV": 2.632, "highest_filled_state_shares": {"O": 0.94, "Si": 0.0, "Hf": 0.04, "Nd": 0.01, "W": 0.02}, "lowest_empty_state_shares": {"O": 0.37, "Si": 0.01, "Hf": 0.04, "Nd": 0.01, "W": 0.57}, "threshold_shift_V": -0.672, "largest_force_left_eV_per_angstrom": 3.081, "dopants": {"Nd": {"effective_coordination_number": 5.5, "oxygen_bond_angstrom": 2.385, "share_of_its_oxygens_on_Si": 0.5, "share_of_its_oxygens_on_Hf": 0.36}, "W": {"effective_coordination_number": 4.87, "oxygen_bond_angstrom": 1.873, "share_of_its_oxygens_on_Si": 0.32, "share_of_its_oxygens_on_Hf": 0.45}}, "Si_O_Si_bridges": 38, "oxygens_on_one_Si": 20, "O_O_bonds": 0}, "structure_from_the_learned_potentials": {"cell_angstrom": [10.5, 10.5, 30.0], "elements": "O O Si O O O O Si Si O O Si O O O Si O O Si Si Si O O Si O O O Si O O Si Si O O O O O Si Si O O O Si Si O O Si O O Si O O O O O O O O O Si O Si Si O O O O Si Si O O Si Hf O O O Hf Hf O O O Hf O Hf O Hf Hf O O Hf Hf O O O O Hf O O O O Hf Hf O Hf Hf O O O O O O O O O Hf Hf Hf Hf O O O O O Hf O O Hf O O O O Hf O O O Hf Hf O O O Hf O O O Nd W O O O Nd W Nd O O O W Nd O O O O O O O O O O O O W", "tags": "10001011101011000110110111110011001110110101000100010101111001010000100011221212111121222222212221121212211211221112122212211111111212221122122111111111111111111111111111", "positions_angstrom": [[9.959, 0.237, 11.18], [0.514, 7.755, 7.971], [7.578, 5.099, 6.009], [5.448, 2.96, 7.363], [9.759, 6.109, 9.57], [6.96, 9.418, 5.792], [2.712, 4.565, 14.522], [10.012, 7.102, 17.109], [2.501, 0.646, 9.318], [1.35, 4.02, 5.425], [4.467, 9.886, 12.559], [0.034, 3.964, 6.409], [1.178, 1.53, 9.49], [8.078, 9.012, 12.577], [3.249, 5.728, 5.655], [6.077, 6.374, 8.263], [7.47, 6.648, 5.435], [8.593, 6.172, 11.752], [10.115, 1.364, 9.993], [3.808, 7.034, 6.419], [4.044, 1.448, 16.433], [9.462, 2.773, 10.344], [5.039, 7.69, 5.59], [9.581, 7.105, 10.896], [2.356, 5.895, 12.241], [5.148, 9.536, 10.049], [5.641, 1.576, 10.481], [8.67, 9.713, 11.274], [6.71, 7.757, 7.696], [0.316, 5.029, 7.601], [6.209, 0.246, 9.711], [4.126, 9.696, 14.133], [4.504, 6.445, 7.793], [2.979, 3.756, 7.496], [0.016, 9.014, 20.497], [4.829, 5.599, 13.26], [0.563, 7.493, 11.427], [4.164, 3.02, 8.32], [3.352, 4.972, 13.104], [5.387, 8.705, 14.427], [4.05, 3.232, 5.172], [1.87, 6.203, 9.581], [5.555, 2.891, 5.757], [3.894, 9.503, 11.108], [9.461, 0.794, 8.603], [3.743, 1.508, 8.729], [9.966, 0.881, 7.074], [2.859, 0.186, 10.818], [0.534, 10.145, 6.761], [2.902, 4.169, 5.905], [2.411, 9.718, 8.5], [6.37, 6.239, 9.822], [6.595, 4.036, 5.245], [4.293, 2.999, 16.003], [0.008, 2.388, 6.797], [9.048, 8.415, 16.94], [7.546, 0.072, 10.521], [8.963, 8.445, 10.267], [3.224, 8.03, 11.037], [0.559, 6.25, 8.612], [9.084, 4.483, 5.844], [5.944, 7.635, 15.512], [1.488, 8.949, 7.415], [4.613, 3.746, 9.685], [8.576, 0.774, 6.264], [6.12, 1.372, 5.582], [6.996, 5.216, 7.545], [7.029, 0.372, 6.518], [2.038, 6.912, 11.065], [2.605, 8.134, 6.529], [6.599, 0.377, 8.142], [6.583, 7.89, 6.072], [7.159, 5.193, 18.892], [10.458, 1.356, 19.946], [6.453, 5.393, 24.82], [1.534, 0.145, 23.014], [1.69, 2.087, 19.225], [2.645, 8.892, 23.295], [6.526, 4.163, 11.676], [9.311, 3.643, 22.815], [2.477, 1.694, 16.962], [1.666, 5.29, 19.577], [8.234, 3.316, 15.777], [9.392, 3.478, 20.702], [4.011, 1.895, 24.784], [9.093, 0.082, 20.652], [0.059, 0.141, 24.401], [4.064, 0.146, 22.82], [9.26, 1.894, 24.775], [2.648, 1.894, 23.304], [7.895, 5.392, 23.292], [9.258, 5.397, 24.771], [6.455, 8.888, 24.82], [3.05, 5.309, 21.119], [1.202, 1.893, 24.828], [5.31, 0.139, 24.405], [4.062, 3.642, 22.82], [2.612, 0.207, 19.265], [0.646, 9.777, 17.727], [6.781, 3.64, 23.013], [1.627, 8.908, 19.374], [5.308, 7.14, 24.398], [3.153, 3.598, 19.094], [5.309, 3.641, 24.405], [7.897, 1.892, 23.297], [5.72, 4.911, 20.27], [0.382, 6.038, 20.821], [1.532, 3.643, 23.014], [5.137, 6.65, 18.424], [7.937, 6.964, 19.118], [9.309, 7.141, 22.808], [6.781, 0.141, 23.01], [9.455, 5.563, 16.854], [8.294, 10.336, 18.763], [2.295, 3.718, 16.284], [0.056, 3.642, 24.403], [1.424, 9.139, 15.855], [2.645, 5.394, 23.298], [1.201, 5.395, 24.822], [9.313, 0.146, 22.813], [7.66, 0.151, 16.329], [4.059, 7.14, 22.814], [6.454, 1.889, 24.824], [4.081, 0.274, 20.687], [8.209, 1.89, 21.189], [8.058, 8.847, 21.222], [4.331, 3.537, 20.71], [5.372, 9.47, 19.699], [2.786, 1.923, 21.145], [0.385, 3.509, 15.54], [8.314, 5.243, 21.076], [0.056, 7.142, 24.395], [5.305, 1.823, 20.464], [1.528, 7.143, 23.003], [4.011, 8.89, 24.77], [7.895, 8.891, 23.29], [6.395, 9.992, 18.044], [8.743, 3.811, 18.734], [6.779, 7.142, 23.003], [1.203, 8.889, 24.82], [9.302, 7.204, 20.581], [9.26, 8.893, 24.765], [4.01, 5.395, 24.775], [0.834, 3.608, 20.413], [6.108, 4.295, 15.055], [9.316, 10.395, 16.887], [0.906, 3.743, 17.939], [5.083, 0.862, 17.506], [6.442, 4.797, 17.155], [8.011, 4.414, 9.954], [5.17, 3.01, 11.576], [6.584, 7.218, 12.356], [0.257, 7.105, 18.572], [6.167, 8.435, 16.883], [2.677, 9.025, 14.324], [3.71, 6.953, 17.452], [4.832, 7.24, 20.691], [10.308, 10.257, 15.348], [3.502, 3.632, 12.117], [6.958, 6.689, 14.733], [4.095, 0.493, 15.103], [4.584, 6.69, 15.838], [5.51, 2.307, 13.143], [2.951, 8.961, 21.136], [2.625, 5.522, 17.282], [2.79, 7.175, 19.233], [3.035, 8.64, 17.16], [9.743, 1.686, 17.227], [0.669, 7.372, 15.958], [9.6, 3.631, 16.819]]}, "structure_after_r2SCAN": {"cell_angstrom": [10.5, 10.5, 30.0], "elements": "O O Si O O O O Si Si O O Si O O O Si O O Si Si Si O O Si O O O Si O O Si Si O O O O O Si Si O O O Si Si O O Si O O Si O O O O O O O O O Si O Si Si O O O O Si Si O O Si Hf O O O Hf Hf O O O Hf O Hf O Hf Hf O O Hf Hf O O O O Hf O O O O Hf Hf O Hf Hf O O O O O O O O O Hf Hf Hf Hf O O O O O Hf O O Hf O O O O Hf O O O Hf Hf O O O Hf O O O Nd W O O O Nd W Nd O O O W Nd O O O O O O O O O O O O W", "tags": "10001011101011000110110111110011001110110101000100010101111001010000100011221212111121222222212221121212211211221112122212211111111212221122122111111111111111111111111111", "positions_angstrom": [[9.862, 0.278, 11.224], [0.514, 7.755, 7.971], [7.578, 5.099, 6.009], [5.448, 2.96, 7.363], [9.796, 6.07, 9.601], [6.96, 9.418, 5.792], [2.445, 3.881, 14.235], [10.051, 6.23, 16.817], [2.537, 0.611, 9.372], [1.35, 4.02, 5.425], [4.657, 9.496, 12.411], [0.034, 3.964, 6.409], [1.195, 1.457, 9.58], [8.065, 8.88, 12.562], [3.249, 5.728, 5.655], [6.077, 6.374, 8.263], [7.47, 6.648, 5.435], [8.67, 6.077, 11.762], [10.107, 1.357, 10.003], [3.808, 7.034, 6.419], [4.159, 0.776, 16.24], [9.491, 2.794, 10.287], [5.039, 7.69, 5.59], [9.713, 7.003, 10.975], [2.503, 5.517, 12.066], [5.097, 9.471, 9.859], [5.746, 1.564, 10.374], [8.687, 9.632, 11.292], [6.71, 7.757, 7.696], [0.316, 5.029, 7.601], [6.197, 0.18, 9.679], [4.189, 9.14, 13.917], [4.504, 6.445, 7.793], [2.979, 3.756, 7.496], [-0.011, 7.942, 20.278], [4.725, 4.555, 12.929], [0.702, 7.235, 11.563], [4.164, 3.02, 8.32], [3.127, 4.238, 12.837], [5.242, 7.903, 14.118], [4.05, 3.232, 5.172], [1.896, 6.115, 9.515], [5.555, 2.891, 5.757], [3.936, 9.312, 10.977], [9.461, 0.794, 8.603], [3.743, 1.508, 8.729], [9.966, 0.881, 7.074], [2.913, 0.04, 10.838], [0.534, 10.145, 6.761], [2.902, 4.169, 5.905], [2.411, 9.718, 8.5], [6.376, 6.267, 9.834], [6.595, 4.036, 5.245], [4.283, 2.329, 15.737], [0.008, 2.388, 6.797], [9.049, 7.54, 16.693], [7.495, -0.223, 10.46], [9.224, 8.398, 10.366], [3.285, 7.823, 10.952], [0.559, 6.25, 8.612], [9.084, 4.483, 5.844], [5.8, 6.862, 15.245], [1.488, 8.949, 7.415], [4.632, 3.759, 9.688], [8.576, 0.774, 6.264], [6.12, 1.372, 5.582], [6.996, 5.216, 7.545], [7.029, 0.372, 6.518], [2.137, 6.674, 11.032], [2.605, 8.134, 6.529], [6.599, 0.377, 8.142], [6.583, 7.89, 6.072], [7.039, 4.334, 18.639], [10.761, -0.059, 19.565], [6.406, 4.491, 24.539], [1.487, -0.757, 22.733], [1.721, 1.063, 18.863], [2.598, 7.99, 23.015], [6.652, 4.045, 11.672], [9.264, 2.741, 22.535], [2.549, 0.869, 16.659], [1.593, 4.255, 19.243], [8.17, 2.548, 15.488], [9.398, 2.929, 20.464], [3.964, 0.993, 24.504], [9.133, -0.796, 20.383], [0.011, -0.761, 24.12], [4.017, -0.757, 22.539], [9.212, 0.992, 24.495], [2.601, 0.992, 23.024], [7.848, 4.49, 23.011], [9.211, 4.495, 24.491], [6.407, 7.986, 24.54], [2.882, 4.411, 20.839], [1.155, 0.991, 24.547], [5.262, -0.763, 24.124], [4.014, 2.74, 22.54], [2.784, -0.743, 18.898], [0.646, 8.942, 17.419], [6.733, 2.738, 22.732], [1.576, 8.071, 19.107], [5.261, 6.238, 24.118], [3.126, 2.711, 18.811], [5.262, 2.739, 24.125], [7.85, 0.99, 23.017], [5.546, 4.083, 19.985], [-0.08, 4.612, 20.354], [1.484, 2.741, 22.734], [5.085, 5.831, 18.137], [7.878, 6.088, 18.82], [9.261, 6.239, 22.528], [6.734, -0.761, 22.73], [9.526, 4.698, 16.532], [8.243, 9.459, 18.506], [2.222, 2.889, 15.964], [0.009, 2.74, 24.123], [1.394, 8.381, 15.574], [2.598, 4.492, 23.018], [1.154, 4.493, 24.541], [9.266, -0.756, 22.532], [7.594, -0.752, 16.064], [4.012, 6.238, 22.534], [6.406, 0.987, 24.544], [4.106, -0.624, 20.43], [8.421, 1.08, 20.857], [8.024, 7.96, 20.943], [4.274, 2.62, 20.445], [5.361, 8.539, 19.447], [2.786, 0.978, 20.845], [0.318, 2.53, 15.257], [8.03, 4.428, 20.869], [0.009, 6.24, 24.115], [5.322, 0.948, 20.265], [1.481, 6.241, 22.723], [3.964, 7.988, 24.49], [7.848, 7.989, 23.01], [6.332, 9.19, 17.829], [8.687, 3.004, 18.461], [6.732, 6.24, 22.722], [1.156, 7.987, 24.54], [9.18, 6.311, 20.294], [9.213, 7.991, 24.485], [3.962, 4.493, 24.495], [0.825, 2.473, 20.041], [6.142, 3.628, 14.75], [9.242, 9.498, 16.626], [0.896, 2.874, 17.623], [5.157, 0.224, 17.377], [6.395, 3.991, 16.896], [8.05, 4.436, 9.998], [5.17, 2.956, 11.555], [6.706, 7.085, 12.238], [0.273, 6.216, 18.295], [5.977, 7.68, 16.603], [2.676, 8.632, 14.064], [3.653, 6.104, 17.168], [4.637, 6.336, 20.384], [10.222, 9.428, 15.088], [3.273, 2.935, 11.839], [6.871, 6.008, 14.431], [4.435, -0.173, 14.95], [4.519, 5.815, 15.521], [5.58, 1.954, 12.953], [2.9, 8.068, 20.858], [2.586, 4.657, 16.988], [2.7, 6.287, 18.94], [3.009, 7.782, 16.843], [9.645, 0.833, 17.003], [0.685, 6.59, 15.664], [9.547, 2.73, 16.546]]}, "notes_on_the_results": {"known_limit": "Where our DFT code holds a lanthanide's 4f shell in the core, it uses pslibrary's PAW files with an added f projector. That projector was set by agreement with VASP, so a repeat in VASP isn't wholly independent. "}, "run_times": ["melt and quench of 2 cells with the learned potential PET-MAD, 64 runs (170 atoms): 2,180 to 5,684 s each on 4 vCPUs (AMD EPYC, Intel Xeon).", "r²SCAN relaxation in our DFT code, 128 runs (170 atoms): 143 to 1,262 s each on 16 vCPUs (AMD EPYC, Intel Xeon).", "HSE06 single point in our DFT code, 4 runs (170 atoms): 430 to 771 s each on 16 vCPUs (AMD EPYC, Intel Xeon)."]}